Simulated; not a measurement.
{"formula": "MnFe3V2(PO4)6", "space_group": "P1", "property": "refractive index and optical absorption", "method": {"name": "r²SCAN+U by independent particles, moved to HSE06's gap, without excitons, local fields, phonons or spin–orbit coupling", "program": "dft", "known_error": "We have no test on magnets, and in our tests on 54 other crystals with direct gaps over 1.2 eV, it missed the refractive index measured below the gap by 3% on average."}, "notes": ["The onsets share the error of HSE06's gap. In our tests on 44 magnetic insulators of 3d metals, HSE06 missed the measured gap, mostly an edge of absorption, by 0.7 eV on average, and was usually too wide.", "Coordinates of k are in the reciprocal axes of the conventional cell.", "The remaining notes are on the crystal's structure and ground state.", "In our tests on oxides, the gap in r²SCAN with a U missed measured ones by 0.5 eV on average, and was about as often too wide as too narrow.", "r²SCAN+U can choose the wrong magnetic order, or give one to a crystal that really has none.", "With a U, an order of the d orbitals can distort a crystal far more than it really does."], "caution": "Some of these results are doubtful; see the notes after them.", "values": {"refractive_index_at_long_wavelengths": 1.81, "electronic_permittivity": 3.28, "refractive_index_at_589_nm": 1.86, "refractive_index_at_589_nm_by_polarisation": {"at 32° from c": 1.81, "at 54° from b": 1.85, "at 16° from a": 1.9}, "birefringence_at_long_wavelengths": 0.078, "birefringence_at_589_nm": 0.091, "abbe_number": 22, "onset_of_direct_absorption_at_1_per_μm_eV": 3.19, "onset_above_band_gap_eV": 0.12, "onset_of_direct_absorption_at_10_per_μm_eV": 3.98, "direct_absorption_at_589_nm_per_μm": 0, "efficiency_of_an_ideal_solar_cell_0.5_μm_thick_by_direct_absorption_percent": 1.1}, "structure": {"cell": {"a": 8.224, "b": 8.346, "c": 8.454, "alpha": 61.13, "beta": 62.06, "gamma": 62.22}, "sites": [["Mn", "1a", 0, 0, 0], ["Fe", "1a", 0.2168, 0.206, 0.2048], ["Fe", "1a", 0.5085, 0.4968, 0.5016], ["Fe", "1a", 0.7171, 0.7073, 0.7038], ["V", "1a", 0.3616, 0.3531, 0.3539], ["V", "1a", 0.8625, 0.8513, 0.851], ["P", "1a", 0.1122, 0.3993, 0.8061], ["P", "1a", 0.3145, 0.898, 0.5992], ["P", "1a", 0.4053, 0.8077, 0.1022], ["P", "1a", 0.6126, 0.305, 0.9039], ["P", "1a", 0.81, 0.1028, 0.4036], ["P", "1a", 0.9121, 0.6046, 0.3052], ["O", "1a", 0.0401, 0.2402, 0.8499], ["O", "1a", 0.1082, 0.9076, 0.7459], ["O", "1a", 0.1171, 0.4514, 0.2883], ["O", "1a", 0.1863, 0.3574, 0.9596], ["O", "1a", 0.2492, 0.8532, 0.026], ["O", "1a", 0.2647, 0.4168, 0.605], ["O", "1a", 0.3027, 0.1032, 0.4466], ["O", "1a", 0.3628, 0.9603, 0.1757], ["O", "1a", 0.3674, 0.7456, 0.5206], ["O", "1a", 0.4175, 0.6034, 0.2571], ["O", "1a", 0.4579, 0.2876, 0.1033], ["O", "1a", 0.4646, 0.8539, 0.6819], ["O", "1a", 0.5437, 0.347, 0.7466], ["O", "1a", 0.6044, 0.2584, 0.4222], ["O", "1a", 0.6109, 0.7936, 0.9504], ["O", "1a", 0.6867, 0.4603, 0.8627], ["O", "1a", 0.7572, 0.5318, 0.3398], ["O", "1a", 0.7706, 0.1021, 0.9176], ["O", "1a", 0.7981, 0.9468, 0.6065], ["O", "1a", 0.8441, 0.0313, 0.2561], ["O", "1a", 0.8676, 0.6706, 0.4628], ["O", "1a", 0.9268, 0.7648, 0.1035], ["O", "1a", 0.956, 0.6013, 0.7918], ["O", "1a", 0.967, 0.1789, 0.3593]], "relaxed_in": "r²SCAN+U (U = 1.7 eV on Mn, 2.5 eV on Fe and 1 eV on V)", "starting_structure": "a calculated one from the Materials Project"}, "ground_state": {"method": "r²SCAN+U", "program": "dft", "energy_above_hull_meV_per_atom": 54, "magnetic_order": "ferrimagnetic"}, "notes_on_the_results": {"notes": ["Every transition is moved up by 1.59 eV, which makes the least direct gap 3.09 eV, as in HSE06. That is also its band gap, to within 0.02 eV.", "The transition across r²SCAN+U's least direct gap, at a point near k = (0.02, 0.33, 0.31), is forbidden or nearly so: its Kane energy 2|p|²/m is under 0.01 eV. No transition at that point up to 3.0 eV higher has a mean Kane energy of 1 eV.", "Some polarisation reaches 1 per μm at 3.15 eV, but from 3.24 to 3.43 eV none does, and only at 3.88 eV do they all. The first polarisation lies at 37° from a and the last at 21° from c, 87° apart. In between, the strongest absorption falls back to 0.01 per μm, at 3.32 eV.", "Up to 10 eV, the mean ε₂, smoothed by 0.1 eV, has peaks of 1.2 at 4.3 eV, 2.2 at 5.0 eV and 2.2 at 6.0 eV.", "Sunlight (AM1.5G) offers 1.5 mA/cm² above the band gap of 3.07 eV, of which a film 500 nm thick on a mirror, with no reflection at its front, absorbs 0.4. With only the radiative loss of a perfect absorber with that gap, a film's efficiency would be 1.1%. That is as uncertain as the absorption near the edge.", "The shift exceeds the gap that it corrects, so the strength of the absorption near the edge is uncertain. Where that absorption is strong, the index is uncertain too, even at long wavelengths. In a magnet one shift for all transitions is crude, and those within an ion's own shell, which colour many such crystals, are missing.", "A weaker band lies below the main absorption, and the onset at 1 per μm may be either's.", "The remaining notes are on the crystal's structure and ground state.", "The crystal's relaxation began in space group R3 with 36 atoms in the primitive cell, and didn't keep that symmetry."]}, "run_times": {"this_property": ["HSE06 single point with band energies (36 atoms, 3×3×3 k-mesh, bands at 9 k-points, spin-polarised): 2.1 min on 32 vCPUs (AMD EPYC).", "r²SCAN+U single point with independent-particle optics (36 atoms, 144 k-points, 36-point k-mesh for the optics, 259 bands, k·p interpolation between the k-points, spin-polarised): 5.0 min on 16 vCPUs (AMD EPYC).", "r²SCAN+U single point with independent-particle optics (36 atoms, 144 k-points, 1 k-point for the optics, 79 empty bands, spin-polarised): 7.0 min on 16 vCPUs (AMD EPYC).", "Together these used 4.3 vCPU-hours."]}}